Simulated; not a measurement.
{"film": "amorphous In–Ga–Zn oxide (In:Ga:Zn = 10:1:1)", "defect": "one H in an oxygen vacancy", "method": "Plane-wave PAW DFT in VASP 6.6.1, with the potentials In_d, Ga_d_GW, Zn, O and H, at 450 eV, in a periodic amorphous cell of about 72 metal atoms, made self-consistent at the one k-point (¼, ¼, ¼). Each run begins with a rough one in PBEsol, which in a charged cell gives a BRMIX warning, as it starts from neutral atoms. Every run is a single point at a structure that r²SCAN relaxed in our DFT code, in a cell that a learned potential had quenched. A defect's structure is a minimum from a search about one site. It needn't be the lowest there, nor its charge the stable one. The cell has one defect for about 100 O, and a uniform background cancels any charge. Its O are matched to the perfect film's by the least movement, which also names any vacant site, and a distance from the defect is from the nearest of that site and its H. r²SCAN and LAK are meta-GGAs, and HSE06 is a screened hybrid. A quadrupole coupling, as NMR sees it, is C_Q = eQV_zz/h, where V_zz is the largest principal value in size of the electric field gradient at the nucleus, with the atoms at rest and no spin. η is that tensor's asymmetry, from 0 to 1, and near 1 the sign of C_Q means little. Q is 2.85783 for ²H, −25.58 for ¹⁷O, 772 for ¹¹⁵In, 107 for ⁷¹Ga and 122 for ⁶⁷Zn, in mb (Pyykkö, Mol. Phys. 116, 1328, 2018), the last good to 8%. The cores are frozen, so their polarisation is left out. The atoms described are any H, any hydroxyl's O, the nearest metal to any H on metal and, where electrons are trapped, the nearby metal or pair of metals whose spheres gain most s electrons in r²SCAN. Beside an H, those must also match the metals that hold the electrons in our DFT code. If that leaves no O or no metal, the most changed one is added, which is that within 4 Å whose 1s level the defect moves most, up or down. In, Ga and Zn count as bonded to O within 2.65, 2.35 and 2.5 Å, and to H within 2.45, 2.2 and 2.25, and H to O within 1.3.", "film's_making": "The film is modelled by 7 cubic, periodic and stoichiometric cells of 177 atoms, with no surface and no hydrogen of their own. A learned potential cooled each from a melt, at 30 K/ps from 1,900 to 700 K, at no pressure. Most compositions were cooled more slowly, but those like this one then tend to crystallise. 1 more of this film's cells was dropped for beginning to crystallise. r²SCAN relaxed the cells to zero pressure, though a cube keeps a shear stress of about 1 GPa, and aged them: it put a vacancy (neutral, and +2) or a proton at each O, or a hydride beside each metal atom, relaxed, undid that and relaxed again, and kept any form that was over 0.04 eV lower with no O–O or metal–metal bond. A wider search can still find lower ones. A sputtered or ALD film isn't made so, and its structure may differ.", "known_errors": "Against PySCF's r²SCAN with all electrons in 11 small molecules, the gradients at In, Ga and Zn were on average 10 to 12% too small with the usual potentials, and 2 to 4% with semicore ones, which free the next s and p shells. With either they were about 4% too small at O, and 3% too large at H. In four cells of amorphous InGaZnO₄, semicore potentials raised In's by 10%, Ga's by 9% and Zn's by 4%. No value here is corrected for that. In five defects' cells with the usual potentials, a cutoff of 600 eV or four k-points moved an element's in r²SCAN by under 1% on average. No larger cell was tried, and no second code has repeated a film.", "lab_check": "Against seven measured couplings of Zn, Ga and O in crystalline oxides and hydroxides, r²SCAN's median miss was 20%, which misses our bar of 15%, LAK's 20% and HSE06's 18%. r²SCAN's were 20 to 26% too small at three Ga, 43% at the one Zn, and up to 17% too large at three O. With semicore potentials, which we tried afterwards, its median miss was 18%. We found none at In or H, or in a film.", "series": "Quadrupole couplings: single H atoms in oxygen vacancies in amorphous In–Ga–Zn oxide (In:Ga:Zn = 10:1:1)", "cell": {"name": "cell 5, site 176", "atoms_with_no_defect": "In60 Ga6 Zn6 O105", "side_Å": 13.35, "film's_density_g/cm³": 6.57}, "charge": "+1", "hydrogen_is": "H on metal", "metals_about_the_vacant_site_in_the_perfect_film": "In2Ga", "atoms_within_4_Å_of_the_defect_or_described_below,_by_their_numbers_in_this_cell,_xyz_in_Å": "the vacant site: 0.20 -0.29 0.15; H 176: 0.00 0.00 0.00; In 56: -1.50 -0.62 0.69; In 55: 1.50 0.98 1.32; O 132: 2.58 -0.13 -0.16; O 162: -0.89 -2.46 1.57; Ga 63: 2.13 -0.72 -1.88; O 134: 0.88 -0.34 2.92; O 154: -0.14 2.19 1.94; O 90: 0.83 0.25 -2.80; O 94: -2.66 1.27 0.31; In 48: 1.04 -2.41 2.38; O 133: 1.29 -2.39 -2.01; In 40: -1.36 2.90 0.21; O 143: 0.01 3.20 -1.30; O 122: -2.34 -0.29 2.55; O 140: -3.21 -1.33 -0.35; O 79: 2.76 -2.62 1.02; O 112: 2.47 2.58 0.43; In 24: -3.47 0.41 -1.53; In 3: -0.95 0.83 3.78", "nuclei": [{"nucleus": "²H of atom 176", "is": "an H on metal", "neighbours_(and_how_many_O_each_metal_has)": "In at 1.76 Å (4 O), In at 2.23 Å (5 O); nearest O at 2.58 and 2.93 Å", "C_Q_MHz": {"r²SCAN": 0.056, "LAK": 0.059, "HSE06": 0.057}, "η": {"r²SCAN": 0.18, "LAK": 0.18, "HSE06": 0.2}}, {"nucleus": "¹⁷O of atom 94", "is": "the most changed O within 4 Å", "neighbours_(and_how_many_O_each_metal_has)": "In at 2.08 Å (5 O), In at 2.18 Å (5 O), In at 2.25 Å (4 O), In at 2.37 Å (5 O)", "from_the_defect_Å": 2.96, "in_the_perfect_film": "In at 2.04 Å (5 O), In at 2.09 Å (5 O), In at 2.12 Å (5 O)", "moved_from_there_Å": 0.34, "in_the_perfect_film_in_r²SCAN": {"C_Q_MHz": 3.35, "η": 0.93}, "C_Q_MHz": {"r²SCAN": 2.1, "LAK": 1.95, "HSE06": 2.22}, "η": {"r²SCAN": 0.44, "LAK": 0.38, "HSE06": 0.48}}, {"nucleus": "¹¹⁵In of atom 56", "is": "the nearest metal to an H on metal", "neighbours": "O at 2.08, 2.12, 2.13 and 2.25 Å; H at 1.76 Å; nearest metal In at 3.14 Å", "from_the_defect_Å": 1.76, "in_the_perfect_film": "O at 2.04, 2.06, 2.12, 2.13 and 2.15 Å; nearest metal In at 3.12 Å", "moved_from_there_Å": 0.22, "in_the_perfect_film_in_r²SCAN": {"C_Q_MHz": 167, "η": 0.25}, "C_Q_MHz": {"r²SCAN": -281, "LAK": -276, "HSE06": -292}, "η": {"r²SCAN": 0.64, "LAK": 0.63, "HSE06": 0.64}}], "other_atoms_within_4_Å": {"columns": "the atom (and its neighbours), its distance from the defect in Å, C_Q in MHz in the perfect film in r²SCAN, the same here in r²SCAN, LAK and HSE06, and η here in r²SCAN", "rows": ["In 55 (5 O and 1 H, was 6 O) 2.16 208 229 228 243 0.76", "O 132 (In3Ga) 2.41 -2.85 -3.41 -3.29 -3.48 0.61", "O 162 (In4) 2.81 2.42 2.92 2.71 3.06 0.41", "Ga 63 (4 O) 2.84 -15.9 19.2 19.4 19.9 0.62", "O 134 (In4) 2.85 -2.29 -2.26 -2.18 -2.32 0.74", "O 154 (In4) 2.93 -2.12 -1.80 -1.71 -1.89 0.31", "O 90 (In2Ga) 2.93 4.97 5.08 4.67 5.33 0.35", "In 48 (5 O) 3.19 -249 -294 -290 -310 0.22", "O 133 (In3Ga) 3.20 -3.80 4.36 4.22 4.43 0.93", "In 40 (5 O) 3.21 -159 -223 -222 -237 0.60", "O 143 (In3Zn) 3.45 -4.46 -4.66 -4.37 -4.94 0.21", "O 122 (In4) 3.48 -1.32 0.84 0.89 -0.91 0.99", "O 140 (In2GaZn) 3.49 3.62 3.77 3.60 3.94 0.51", "O 79 (In3) 3.57 4.73 4.89 4.59 5.11 0.66", "O 112 (In2Zn) 3.60 4.22 4.25 3.90 4.49 0.14", "In 24 (5 O) 3.82 200 -196 -194 -208 0.81", "In 3 (6 O) 3.97 -199 -191 -189 -202 0.80"]}, "run_times": ["r²SCAN ground state, with core levels and field gradients, in VASP, 2 runs (177 atoms): 734 to 831 s each on 16 vCPUs (AMD EPYC, Intel Xeon).", "LAK ground state, with core levels and field gradients, in VASP (177 atoms): 993 s on 16 vCPUs (Intel Xeon).", "HSE06 ground state, with core levels and field gradients, in VASP (177 atoms): 3,069 s on 16 vCPUs (Intel Xeon)."]}